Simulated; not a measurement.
{"formula": "Zn2SnO4", "space_group": "P4_122", "property": "barrier to an ion's migration", "of": {"ion": "Zn", "charge": 2, "mechanism": "interstitial", "path": "the easiest"}, "method": {"name": "r²SCAN in a supercell, on paths from nudged elastic bands in the learned potential PET-MAD", "program": "The DFT code, with UPET 0.3.1 and ASE 3.30 for the paths", "known_error": "For insulators' own interstitials we have compared only four barriers with measurements, and plain r²SCAN was 0.2 to 0.4 eV too low for F in three fluorites, and 0.06 for Ag in AgBr."}, "notes": ["The barrier is the least energy, above the lowest form of one isolated interstitial, at which the hops that were found join into an endless path. The energy to make the interstitial, its binding to other defects, and zero-point motion are left out.", "The supercell has 56 atoms and repeats every 8.7 Å, with the crystal's lattice held. The interstitial is made by adding Zn²⁺, against a uniform background charge, so no polaron goes with it.", "The potential's own values, the hops' lengths and the size corrections come from structures that the learned potential PET-MAD relaxed and DFT didn't. The potential was trained on r²SCAN, and has no notion of charge.", "Each energy has its own size correction, for the strain between the defect and its periodic copies, which the potential finds in a cell of 280 atoms.", "An element's sites are numbered in the order in which the structure lists them.", "Fixed settings of the search for hops, unless a run says otherwise: BFGS relaxes the defect's forms to 0.015 eV/Å or for 150 steps, whichever comes first. A band starts with 5 to 9 images between its ends, and has springs of 1 eV/Å² and the improved tangent. FIRE moves it to 0.3 eV/Å or for 25 steps, and then, with its top image climbing and looser limits for the others, to 0.04 eV/Å or for 80 steps. A band that passes a resting place is split there. A top image that hasn't settled is then moved on its own, by BFGS. A hop is given up if its ends relax to other places, if over 0.12 eV/Å is left on its top image, or if an atom jumps over 2.2 Å between images. In a larger cell BFGS relaxes each form and saddle to 0.01 eV/Å or for 110 steps, with a saddle kept from moving along its band. Any band still running 120 minutes into the search is stopped, and so is any relaxation at 180 minutes.", "Fixed settings of DFT's correction of a hop: it takes up to 10 quasi-Newton steps, which start from the potential's force constants and move no atom over 0.2 Å. They end once the next is predicted to change the energy by under 0.02 eV, or 0.06 after the last that is allowed, and that change is added. A saddle whose first forces reach 0.15 eV/Å (rms) is also tested by a step off it, if any step is left.", "The values leave out spin–orbit coupling.", "The remaining notes are on the crystal's structure and ground state.", "The gap of an oxide of Zn, Cd, In or tetravalent Sn in r²SCAN is often half the real one."], "caution": "Some of these results are doubtful; see the notes after them.", "structure": {"cell": {"a": 6.133, "c": 8.616}, "sites": [["Zn", "4a", 0, 0.2248, 0], ["Zn", "4c", 0.2539, 0.2539, 0.375], ["Sn", "4b", 0.5, 0.2339, 0], ["O", "8d", 0.0103, 0.2553, 0.756], ["O", "8d", 0.2574, 0.4775, 0.9901]], "relaxed_in": "r²SCAN", "starting_structure": "a calculated one from the Alexandria database"}, "values": {"barrier_eV": 0.39, "path_crosses_the_crystal": "along c", "hops_calculated_in_DFT": [{"between": "form A and form E", "length_Å": 1.37, "saddle_above_the_lowest_form_eV": 0.31}, {"between": "form B and form E", "length_Å": 1.43, "saddle_above_the_lowest_form_eV": 0.35}, {"between": "form B and form D", "atoms_move_by_Å": [1.6, 1.43], "saddle_above_the_lowest_form_eV": 0.39}, {"between": "form A and form D", "atoms_move_by_Å": [1.63, 1.37], "saddle_above_the_lowest_form_eV": 0.42}, {"between": "form A and form A", "atoms_move_by_Å": [1.49, 1.49, 0.99], "saddle_above_the_lowest_form_eV": 0.52}], "energy_above_the_lowest_form_eV": {"the form that turned up along a path": 0.0, "form A": 0.18, "form D": 0.25, "form E": 0.31}, "neighbours_of_the_ion_that_moves_farthest": {"at_the_limiting_saddle": "3 O at 1.83 to 1.99 Å, 1 more O at 2.60 Å and 4 Zn at 2.60 to 2.76 Å", "nearest_other_atom_there": "O at 2.95 Å", "nearest_O_there_had_they_not_moved": "1.73 to 2.05 Å"}, "size_correction_in_the_barrier_eV": 0.03, "by_the_learned_potential_alone": {"barrier_eV": 0.43, "energies_along_the_limiting_hop_without_size_correction_eV": [0.14, 0.25, 0.4, 0.38, 0.37, 0.36, 0.26], "limiting_hop_bows_by_Å": 0.2}}, "ground_state": {"method": "r²SCAN", "program": "dft", "energy_above_hull_meV_per_atom": 8, "magnetic_order": "none"}, "notes_on_the_results": {"notes": ["As the potential relaxes it, without DFT, the interstitial can rest in several forms. The lowest turned up only along one of the paths, and is a pair of Zn atoms 2.50 Å apart, in place of one on a site of Zn2. Form A, which is 0.13 eV higher, is a pair of Zn atoms 2.52 Å apart, in place of one on a site of Zn2. Form B, which is 0.18 eV higher, is a pair of Zn atoms 2.52 Å apart, in place of one on a site of Zn2. Form C, which is 0.26 eV higher, is a pair of Zn atoms 2.52 Å apart, in place of one on a site of Zn2. Form D, which is 0.30 eV higher, is at (0.01, 0.01, 0.37), with 4 O at 1.91 to 1.96 Å and 3 Zn at 2.42 to 2.47 Å. Form E, which is 0.30 eV higher, is at (0.18, 0.00, 0.25), with 4 O at 1.95 to 2.05 Å and 3 Zn at 2.32 to 2.70 Å. Form F is 0.44 eV higher.", "On the potential's interstitial and saddle, r²SCAN found forces of 0.14 eV/Å (rms). Relaxing them in r²SCAN moved atoms by up to 0.10 Å. That took 1 step for the interstitial and 1 step for the saddle.", "Joining hops into one network in all three directions takes 0.52 eV, by a calculation that rests partly on structures which only the potential relaxed.", "In the supercell the potential has 0.40 eV for the saddle that limits its own easiest path, and on the same structures, with no atom moved, a second potential, PET-OMat, has 0.37 eV.", "The search follows a limited number of forms and hops, and can miss a lower path. Of 37 candidate hops, 18 were followed to a saddle, and 8 of those proved to be several hops in a row."]}, "run_times": {"this_property": ["The learned potential PET-MAD, relaxations and nudged elastic bands for an interstitial's hops (57 atoms, at least 18 paths, minima and saddles relaxed again with 281 atoms): 34 min on 16 vCPUs (AMD EPYC).", "The learned potential PET-MAD, finite-difference Hessian to precondition DFT's steps, 9 runs (57 atoms): 44 to 58 s each on 4 vCPUs (AMD EPYC), summing to 8.0 min.", "r²SCAN single point, 18 runs (57 atoms, 1 k-point, charged cell): 16 to 26 s each on 4 vCPUs (AMD EPYC), summing to 5.8 min.", "Together these used 9.9 vCPU-hours."]}}